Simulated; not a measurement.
{"formula": "C17H16F2O2", "space_group": "P-1", "property": "spin–orbit splittings at the band edges", "method": {"name": "r²SCAN with spin–orbit coupling", "program": "dft", "known_error": "In our tests on 11 semiconductors with no atom heavier than tellurium, r²SCAN's split-off energies were typically 5% under the measured ones (in Carrier and Wei, arXiv:cond-mat/0403409), while its gaps are usually too narrow, and its spin splittings have had only one test against measurement (Sakano et al., arXiv:1205.3005)."}, "notes": ["The bands, and so the gap, were made self-consistent with spin–orbit coupling, with no atom moved.", "The crystal has an inversion, which with time reversal keeps every level twofold, so no band's spins are split.", "Coordinates of k are in the reciprocal axes of the conventional cell.", "The remaining notes are on the crystal's structure and ground state.", "In a crystal of molecules, the gap in r²SCAN+rVV10 was typically 35 to 45% narrower than by G₀W₀ in our tests."], "caution": "The crystal's structure or ground state is in some doubt; see the notes after the results.", "structure": {"cell": {"a": 5.926, "b": 10.258, "c": 11.963, "alpha": 80.61, "beta": 85.01, "gamma": 74.03}, "sites": [["C", "2i", 0.0226, 0.2179, 0.0841], ["C", "2i", 0.0181, 0.6183, 0.1529], ["C", "2i", 0.0622, 0.1164, 0.178], ["C", "2i", 0.0608, 0.5064, 0.2385], ["C", "2i", 0.0842, 0.9701, 0.8014], ["C", "2i", 0.1577, 0.7654, -0.0105], ["C", "2i", 0.2036, 0.6528, 0.0853], ["C", "2i", 0.2633, 0.9607, 0.8716], ["C", "2i", 0.2945, 0.8741, 0.4796], ["C", "2i", 0.2883, 0.4252, 0.2587], ["C", "2i", 0.2942, 0.8584, 0.9642], ["C", "2i", 0.3357, 0.3073, 0.3533], ["C", "2i", 0.4096, 0.3477, 0.4596], ["C", "2i", 0.4323, 0.5725, 0.1069], ["C", "2i", 0.4732, 0.46, 0.1913], ["C", "2i", 0.4689, 0.7277, 0.3373], ["C", "2i", 0.4826, 0.2265, 0.5532], ["H", "2i", 0.0844, 0.5196, 0.7094], ["H", "2i", 0.1135, 0.061, 0.4478], ["H", "2i", 0.1306, 0.2894, 0.0689], ["H", "2i", 0.16, 0.3194, 0.8613], ["H", "2i", 0.1997, 0.1058, 0.2353], ["H", "2i", 0.1783, 0.271, 0.3745], ["H", "2i", 0.2633, 0.4253, 0.4923], ["H", "2i", 0.327, 0.6771, 0.3517], ["H", "2i", 0.3456, 0.1722, 0.5717], ["H", "2i", 0.3732, 1.0307, 0.856], ["H", "2i", 0.3486, 0.6032, 0.7955], ["H", "2i", 0.3738, 0.3445, 0.6914], ["H", "2i", 0.4193, 0.8141, 0.2697], ["H", "2i", 0.4216, 0.4046, 0.9459], ["H", "2i", 0.4445, 0.6053, 0.5625], ["H", "2i", 0.4755, 0.2224, 0.326], ["O", "2i", 0.1358, 0.8383, 0.5394], ["O", "2i", 0.2782, 1.0012, 0.4335], ["F", "2i", 0.0538, 0.0677, 0.7095], ["F", "2i", 0.4653, 0.8511, 0.0344]], "relaxed_in": "r²SCAN+rVV10", "starting_structure": "a measured one from the Crystallography Open Database"}, "values": {"r²SCAN_gap_without_the_coupling_eV": 3.78, "r²SCAN_gap_with_the_coupling_eV": 3.78, "valence_top_at": "zone-boundary point k = (0, 0.5, 0.5)", "conduction_bottom_at": "zone-boundary point k = (0.5, 0, 0.5)", "valence_spin_splitting_meV": 0, "valence_spin_splitting_coefficient_α_eV_Å": 0, "conduction_spin_splitting_meV": 0, "conduction_spin_splitting_coefficient_α_eV_Å": 0}, "ground_state": {"method": "r²SCAN+rVV10", "program": "dft", "energy_above_hull_meV_per_atom": 174, "magnetic_order": "none"}, "notes_on_the_results": {"notes": ["Without the coupling, neither edge is a threefold level that lies clear of the other bands, so no split-off energy is given.", "The remaining notes are on the crystal's structure and ground state.", "The crystal's relaxation moved far from the starting structure.", "Its volume ends 8% smaller than in the measured structure from which it began. The calculation leaves out thermal and zero-point expansion."]}, "run_times": {"this_property": ["r²SCAN single point, 2 runs (74 atoms): 17 s (16 k-points) and 39 s (72 k-points) on 16 vCPUs (Intel Xeon).", "r²SCAN single point with band energies, 3 runs (74 atoms, 16 k-points): from 22 s (bands at 15 k-points) to 47 s (bands at 48 k-points) on 16 vCPUs (Intel Xeon), summing to 1.8 min.", "r²SCAN+SOC single point with band energies (74 atoms, 16 k-points, with a search for the band edges over many further k-points): 52 s on 16 vCPUs (Intel Xeon).", "Together these used 57 vCPU-minutes."]}}